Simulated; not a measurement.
{"series": "Impurities in place of the oxide's cation in the middle of the oxide, in a stack of amorphous Ta₂O₅ between TiN(001) electrodes with 5.2 more O per nm², by the element", "what_changes": "the element", "about": "These values are gathered from the members' own records, and the series may have further members that aren't given here. A pair of members is compared in the methods that have both. The methods disagree on it if two put it in opposite orders, each by more than any stated margin, and it's otherwise too close to tell if one is within that margin. Signs are counted likewise. A percentage is null where the mean size is within the margin. Agreement between methods doesn't show that they're right.", "quantities": [{"quantity": "the formation energy at the electrode's Fermi level, with atoms from their elements, in eV", "methods_and_checks": ["Plane-wave PAW DFT, with waves that fade out about a cutoff of 510 eV and end at 561, a shifted 2×2×1 k-mesh and 0.2 eV of Gaussian smearing, extrapolated to none. The meta-GGA r²SCAN relaxed all the atoms, and so did the screened hybrid HSE06 for a defect that was put over 3.5 Å into the oxide. The other values, with the meta-GGA LAK's and the GGA PBEsol's, are single points on r²SCAN's structures. Each functional's last run had a search for lower electronic states, and a free spin unless a note says otherwise. A hybrid gives the oxide the widest gap of these, and is the least suited to the metal. Against 10 measured barriers for electrons, in stacks with stoichiometric interfaces, HSE06 was 1.34 eV off on average (42% of their size), mostly too low. That failed our check, as it did no better between like cases than predicting no change. Against 8 measured barriers for electrons, in stacks with oxidised interfaces, HSE06 was 0.80 eV off on average (25% of their size), mostly too low. That failed our check, as it did no better between like cases than predicting no change. A defect's shift of the barrier had the measured sign in 9 of 9 cases in HSE06, as a median over sites, though 7 of those medians were under 0.1 eV. No formation energy or size of a shift was checked. The cell is neutral, so any charge on the defect comes from the electrodes, whose Fermi level sets it. Every value is for this cell's 8.6 × 10¹³ defects per cm², with no correction to a lone defect. Inside the oxide that density favours smaller charges, lowers a positive defect's levels and raises a negative one's. No value has vibrations or temperature. The site lies 10.4 Å from the electrode's outer plane at interface 1, in the amorphous Ta₂O₅, where Ta160 had seven O."], "members": [{"member": "Al", "note": "Its charge state is −2 in HSE06, LAK and r²SCAN. In HSE06 and r²SCAN the bonding also changed over 5 Å from the defect (Ta162–O233, Ta202–O239 and Ta202–O276), which is particular to this model, and the bands' shifts include that dipole. By a continuum model that is good to about a factor of two, with a charge of −2 its periodic copies raise the formation energy by roughly 0.2 eV, against a lone defect's between the same electrodes.", "HSE06": 1.47, "LAK": 1.44, "r²SCAN": 1.48}, {"member": "La", "note": "Its charge state is −2 in HSE06, LAK and r²SCAN. In HSE06 and r²SCAN the bonding also changed over 5 Å from the defect (Ta162–O233, O145–Ta180, O197–Ta231 and O200–Ta254), which is particular to this model, and the bands' shifts include that dipole. Atoms there moved by up to 0.8 Å, so in another cell the energy could differ by half an eV or more. By a continuum model that is good to about a factor of two, with a charge of −2 its periodic copies raise the formation energy by roughly 0.2 eV, against a lone defect's between the same electrodes.", "HSE06": -1.09, "LAK": -0.58, "r²SCAN": -0.7}], "agreement": {"margin": 0.05, "all methods": {"on_each_member's_sign": {"agree": 2, "disagree": 0}, "on_each_pair's_order": {"agree": 1, "disagree": 0}}, "LAK against HSE06": {"on_each_member's_sign": {"agree": 2, "disagree": 0}, "on_each_pair's_order": {"agree": 1, "disagree": 0}, "mean_difference": 0.24, "mean_absolute_difference_as_percent_of_the_mean_size": 21.1, "mean_absolute_difference_in_changes_between_members_as_percent_of_their_mean_size": 21.1}, "r²SCAN against HSE06": {"on_each_member's_sign": {"agree": 2, "disagree": 0}, "on_each_pair's_order": {"agree": 1, "disagree": 0}, "mean_difference": 0.2, "mean_absolute_difference_as_percent_of_the_mean_size": 15.6, "mean_absolute_difference_in_changes_between_members_as_percent_of_their_mean_size": 14.8}}}]}